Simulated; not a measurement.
{"formula": "InZrTe", "space_group": "P4/nmm", "property": "Bader charges", "method": {"name": "r²SCAN, with Bader's analysis of the density", "program": "our DFT code", "known_error": "In our tests on over 100 crystals, our DFT code's and VASP's mean charges of an element differed by 0.01 e in the median, and by about 0.3 e at most, in perchlorates, where our DFT code's match a calculation with all the electrons."}, "notes": ["A Bader charge is not an oxidation state: in a salt it's usually smaller, and in an alloy it also counts how the atoms share the space.", "Our own script averages the atoms' charges, and gives any maximum of the density on a bond between two like atoms of a non-metal or metalloid to those atoms.", "Electrons between the atoms, as in an electride, count as an atom's unless the density has a maximum there.", "The values leave out spin–orbit coupling."], "values": {"mean_charges_e": {"In": -0.44, "Zr": 1.46, "Te": -1.01}, "mean_basin_volumes_Å3": {"In": 24.6, "Zr": 16.4, "Te": 31.9}}, "structure": {"origin_choice": 2, "cell": {"a": 4.038, "c": 8.953}, "sites": [["In", "2a", 0.75, 0.25, 0], ["Zr", "2c", 0.25, 0.25, 0.2708], ["Te", "2c", 0.25, 0.25, 0.6232]], "relaxed_in": "r²SCAN", "starting_structure": "a calculated one from the Alexandria database"}, "ground_state": {"method": "r²SCAN", "program": "our DFT code", "energy_above_hull_meV_per_atom": 55, "magnetic_order": "none"}, "run_times": {"this_property": ["Our DFT code, r²SCAN single point with Bader charges (6 atoms, 576 k-points): 20 s on 4 vCPUs (AMD EPYC)."]}}